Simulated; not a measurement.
{"formula": "La3IrBiO", "space_group": "P2_1/m", "property": "Bader charges", "method": {"name": "r²SCAN+rVV10, with Bader's analysis of the density", "program": "our DFT code", "known_error": "In our tests on over 100 crystals, our DFT code's and VASP's mean charges of an element differed by 0.01 e in the median, and by about 0.3 e at most, in perchlorates, where our DFT code's match a calculation with all the electrons."}, "notes": ["Sites are numbered by element in the order of the structure's list, and are given only where an element's atoms differ by 0.05 e or more.", "A Bader charge is not an oxidation state: in a salt it's usually smaller, and in an alloy it also counts how the atoms share the space.", "Our own script averages the atoms' charges, and gives any maximum of the density on a bond between two like atoms of a non-metal or metalloid to those atoms.", "Electrons between the atoms, as in an electride, count as an atom's unless the density has a maximum there.", "The values leave out spin–orbit coupling."], "structure": {"cell": {"a": 8.994, "b": 4.284, "c": 9.397, "beta": 103.87}, "sites": [["La", "2e", 0.0648, 0.25, 0.3455], ["La", "2e", 0.3263, 0.25, 0.973], ["La", "2e", 0.6259, 0.25, 0.3516], ["Ir", "2e", 0.1584, 0.25, 0.654], ["Bi", "2e", 0.6801, 0.25, 0.7339], ["O", "2e", 0.5848, 0.25, 0.0927]], "relaxed_in": "r²SCAN+rVV10", "starting_structure": "a calculated one from the Alexandria database"}, "values": {"mean_charges_e": {"La": 1.59, "Ir": -1.84, "Bi": -1.57, "O": -1.36}, "charges_of_unlike_sites_e": {"La1": 1.38, "La2": 1.83, "La3": 1.57}, "mean_basin_volumes_Å3": {"La": 24.9, "Ir": 35.5, "Bi": 51.7, "O": 13.8}}, "ground_state": {"method": "r²SCAN+rVV10", "program": "our DFT code", "energy_above_hull_meV_per_atom": 83, "magnetic_order": "none"}, "run_times": {"this_property": ["Our DFT code, r²SCAN+rVV10 single point with Bader charges (12 atoms, 252 k-points): 30 s on 16 vCPUs (AMD EPYC)."]}}